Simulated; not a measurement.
{"formula": "V2Cr2C3", "space_group": "C2/m", "property": "magnetocrystalline anisotropy and orbital moments", "method": {"name": "r²SCAN with spin–orbit coupling, in the projected form, by second variation, summed by tetrahedra", "program": "dft", "known_error": "On 20 ferromagnetic metals in our tests, given their measured structures and orders, it had the measured easy direction for 16 and the anisotropy constant within a factor of two for 10, but another order can reverse its sign. r²SCAN has no unique form for spins that can tilt. On 60 random magnets with small cells, in the DFT code but with smearing, older PAW data and coarser k-meshes, the spin–orbit part in its multicollinear form, which we trust less, differed from the projected form's by a median of 21%, and had the other sign for 6. In the projected form, second variation came within 10% of self-consistent runs for 56 of the 58 of those that had both."}, "notes": ["In the calculated order, spins are opposed in all of the Cr–Cr pairs at 2.72 Å and in none at 2.91 Å. The real crystal's pattern can be another.", "The anisotropy is for 0 K, and includes the dipolar energy. We haven't tested the orbital moments against measurements.", "An element's sites are numbered as they come in the structure.", "The remaining notes are on the crystal's structure and ground state.", "r²SCAN puts the magnetic metals Cr, Fe and Co too low in energy beside many of their compounds, so one that has been made can seem unstable, most of all where that element is among its competing phases.", "r²SCAN can give a metal moments that are too large, or that the real one lacks, and can choose the wrong order."], "values": {"anisotropy_constant_MJ_per_m3": 0.054, "anisotropy_energy_meV_per_magnetic_atom": 0.011, "easy_axis": "[−0.70 0 1]", "hard_axis": "[0.43 0 1]", "direction_is_clear_of_the_k_point_error": false, "orbital_moments_μB": {"spins along [−0.70 0 1]": {"Cr": -0.007}, "spins along b": {"Cr": -0.004}}}, "structure": {"cell": {"a": 9.63, "b": 2.913, "c": 5.001, "beta": 101.41}, "sites": [["V", "4i", 0.3754, 0, 0.1123], ["Cr", "4i", 0.1389, 0, 0.3634], ["C", "2a", 0, 0, 0], ["C", "4i", 0.2479, 0, 0.7474]], "relaxed_in": "r²SCAN", "starting_structure": "a calculated one from the Alexandria database"}, "ground_state": {"method": "r²SCAN", "program": "dft", "energy_above_hull_meV_per_atom": 37, "magnetic_order": "antiferromagnetic"}, "notes_on_the_results": {"notes": ["Spin–orbit coupling is added to the collinear state by second variation. In r²SCAN the spin moments within atomic spheres are V ±0.11, Cr ±1.40, C2 ±0.04 μB.", "The easiest direction comes out as [−0.70 0 1]. Spins along b cost 0.0115 meV per magnetic atom more, and along [0.43 0 1], the hardest, 0.0854. The barrier between the first two is K = 0.054 MJ/m³, to within about 0.057 from the k-points and how they are summed. K is too near its error, so which direction is easier isn't settled.", "In meV per magnetic atom, the energy along b less that along [−0.70 0 1] is made of +0.054 from spin–orbit coupling in second variation with smearing, −0.024 from removing the smearing and −0.018 from the dipolar fields between the atoms (without a sample's shape). Half the change in each element's spin–orbit energy is V −0.009, Cr +0.062, C +0.000. That splits what two elements cause together equally between them, and would add up to the first part if second order were exact.", "Orbital moments are means over a site's atoms, projected on orthogonalised (Löwdin) atomic orbitals, in second variation, and positive where parallel to the atom's spin.", "The dipolar part is summed over the spin density of the run without spin–orbit coupling. It leaves out each atom's field on itself, taking an atom to be all the points that lie nearest to it. With touching spheres as the atoms, it would be −0.0154 meV per magnetic atom, in place of −0.0182.", "In its projected form, r²SCAN sees the spin density only along the direction that is being tested, so a tilt of the spins away from that direction has no exchange field.", "The finest k-mesh has 17,280 points. The directions' energies are summed on it by tetrahedra, which have no smearing but converge more slowly with the k-mesh. The density, the spin and orbital moments and the elements' shares have a Gaussian smearing of 0.1 eV. The PAW data and the cutoff, of 528 eV, are the defaults of the DFT code."]}, "run_times": {"this_property": ["r²SCAN single point (7 atoms, 640 k-points, spin-polarised): 76 s on 4 vCPUs (Intel Xeon).", "NumPy and SciPy, dipolar sum over the spin density: 5 s on 4 vCPUs (Intel Xeon).", "r²SCAN single point with force-theorem magnetic anisotropy, continued from the converged state, 2 runs (7 atoms, 640 k-points, spin-polarised): 16 min (5,120-point k-mesh for the non-self-consistent bands) and 37 min (17,280-point k-mesh for the non-self-consistent bands) on 4 vCPUs (Intel Xeon).", "Together these used 3.6 vCPU-hours."]}}